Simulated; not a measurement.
{"material": "amorphous Ga₀.₅Y₀.₅O₁.₂₉N₀.₁₄ on GaN", "family": "amorphous insulators on GaN and silicon carbide", "design": {"channel": "GaN", "host": "Ga", "guest": "Y", "share": 0.5, "nitrogen": 0.1}, "what": "one periodic stack of amorphous Ga₀.₅Y₀.₅O₁.₂₉N₀.₁₄ and GaN(0001), with two interfaces", "formula": "Ga144Y24H18N128O69", "method": "Quenched from the melt with the learned potential PET-MAD, and partly relaxed in r²SCAN with the channel's inner planes held. The barriers use this stack's line-up, HSE06 edges for the channel, and dielectric-dependent PBE0 edges for the vibrating glass. The channel is two mirrored halves, whose backs are capped with hydrogen and face each other across a gap.", "check_against_measurements": {"summary": "Barriers for holes were compared with 18 photoemission values from three groups, mostly of simple oxides on GaN. A change of insulator within one group's values was 0.63 eV off, against 1.03 eV for predicting no change, but among the metal oxides alone it was hardly better than predicting no change. Barriers for electrons failed the same check (1.6 eV off, no better than no change), and oxynitrides, the interface's own dipole and the other properties are unchecked.", "properties": {"barrier for holes": {"bar": "missed, with an error in a change of 0.63 eV, where 0.5 was allowed and predicting no change gives 1.03", "least_change_taken_as_resolved": "0.65 eV"}}, "failed": {"barrier for electrons": "an error in a change of 1.63 eV, against a bar of 0.50 and 1.60 for predicting no change"}}, "known_limit": "Against 12 measured cases on GaN and SiC, ten of this method's conduction edges were within about 0.8 eV, as often high as low. MgO's was about 3 eV too low, and that of an oxide of Al and Ti 1.5 eV too high. So a change in the barrier for electrons between insulators was no better than predicting none.", "caveats": ["By our own rule, a cell is partly crystallised if its cations' strongest Bragg peak is over half a perfect crystal's. Glassy ones have 0.15 to 0.4 of it, and some lie between.", "The hybrid's gaps of these glasses can miss those of real films by about 2 eV either way. Silica's is 9.9 eV against a measured 8.9 (Afanas'ev and Stesmans, 2000), and MgO's barriers on GaN are 2.3 eV for holes and 0.1 for electrons, against a measured 1.2 and 2.8 (Supardan and colleagues, 2019)."], "against_photoemission": "This very pair wasn't compared. In the check's Ga₂O₃ on GaN, the insulator's conduction edge over the channel's valence edge is 0.38 eV below one group's measured value, and the barrier for holes is within 0.1 eV of one group's measured value. Nitrogen moves the valence edge, and this design may miss by another amount.", "quench_ps": 13.8, "partly_crystallised": false, "strongest_bragg_peak_of_the_cations": 0.248, "barriers_ev": {"electrons": 1.195, "holes": 0.398}, "r2scan_gap_at_one_k_point_ev": 1.775, "largest_force_left_ev_angstrom": 0.143, "structure_from_learned_potential": {"lattice_angstrom": [[9.567, 5.524, 0.0], [-9.567, 5.524, 0.0], [0.0, 0.0, 47.008]], "sites_fractional": [["Ga", 0.0015, 0.5039, 0.5963], ["Ga", 0.1671, 0.8345, 0.598], ["Ga", 0.9947, 0.0064, 0.5985], ["Ga", 0.171, 0.3375, 0.5955], ["Ga", 0.3317, 0.6698, 0.5951], ["Ga", 0.3313, 0.1653, 0.5968], ["Ga", 0.5044, 0.5021, 0.5942], ["Ga", 0.6628, 0.8359, 0.597], ["Ga", 0.5017, 0.0068, 0.5943], ["Ga", 0.6702, 0.3417, 0.5971], ["Ga", 0.8373, 0.6768, 0.5989], ["Ga", 0.8358, 0.1702, 0.5956], ["N", 0.1658, 0.6684, 0.5829], ["N", 0.332, 0.9998, 0.5828], ["N", 0.1657, 0.1692, 0.5835], ["N", 0.3366, 0.5047, 0.5827], ["N", 0.4976, 0.8361, 0.5826], ["N", 0.5009, 0.3333, 0.5826], ["N", 0.6688, 0.6723, 0.5832], ["N", 0.8279, 0.0012, 0.583], ["N", 0.6706, 0.1748, 0.5829], ["N", 0.8363, 0.5068, 0.5836], ["N", 0.0035, 0.8422, 0.584], ["N", 0.0031, 0.3373, 0.5832], ["Ga", 0.1662, 0.6673, 0.5414], ["Ga", 0.3323, 0.9995, 0.5415], ["Ga", 0.1662, 0.1662, 0.5419], ["Ga", 0.3337, 0.5005, 0.5411], ["Ga", 0.5002, 0.8336, 0.5412], ["Ga", 0.5002, 0.3325, 0.5414], ["Ga", 0.6681, 0.668, 0.5417], ["Ga", 0.833, 0.9998, 0.5416], ["Ga", 0.6675, 0.1684, 0.5414], ["Ga", 0.8335, 0.5012, 0.542], ["Ga", 0.0004, 0.8345, 0.5425], ["Ga", 0.0004, 0.3341, 0.5414], ["N", 0.0, 0.5, 0.528], ["N", 0.1667, 0.8333, 0.528], ["N", 0.0, 0.0, 0.528], ["N", 0.1667, 0.3333, 0.528], ["N", 0.3333, 0.6667, 0.528], ["N", 0.3333, 0.1667, 0.528], ["N", 0.5, 0.5, 0.528], ["N", 0.6667, 0.8333, 0.528], ["N", 0.5, 0.0, 0.528], ["N", 0.6667, 0.3333, 0.528], ["N", 0.8333, 0.6667, 0.528], ["N", 0.8333, 0.1667, 0.528], ["Ga", 0.0, 0.5, 0.4864], ["Ga", 0.1667, 0.8333, 0.4864], ["Ga", 0.0, 0.0, 0.4864], ["Ga", 0.1667, 0.3333, 0.4864], ["Ga", 0.3333, 0.6667, 0.4864], ["Ga", 0.3333, 0.1667, 0.4864], ["Ga", 0.5, 0.5, 0.4864], ["Ga", 0.6667, 0.8333, 0.4864], ["Ga", 0.5, 0.0, 0.4864], ["Ga", 0.6667, 0.3333, 0.4864], ["Ga", 0.8333, 0.6667, 0.4864], ["Ga", 0.8333, 0.1667, 0.4864], ["N", 0.1667, 0.6667, 0.4727], ["N", 0.3333, 1.0, 0.4727], ["N", 0.1667, 0.1667, 0.4727], ["N", 0.3333, 0.5, 0.4727], ["N", 0.5, 0.8333, 0.4727], ["N", 0.5, 0.3333, 0.4727], ["N", 0.6667, 0.6667, 0.4727], ["N", 0.8333, 1.0, 0.4727], ["N", 0.6667, 0.1667, 0.4727], ["N", 0.8333, 0.5, 0.4727], ["N", 0.0, 0.8333, 0.4727], ["N", 1.0, 0.3333, 0.4727], ["Ga", 0.1667, 0.6667, 0.4311], ["Ga", 0.3333, 1.0, 0.4311], ["Ga", 0.1667, 0.1667, 0.4311], ["Ga", 0.3333, 0.5, 0.4311], ["Ga", 0.5, 0.8333, 0.4311], ["Ga", 0.5, 0.3333, 0.4311], ["Ga", 0.6667, 0.6667, 0.4311], ["Ga", 0.8333, 1.0, 0.4311], ["Ga", 0.6667, 0.1667, 0.4311], ["Ga", 0.8333, 0.5, 0.4311], ["Ga", 0.0, 0.8333, 0.4311], ["Ga", 1.0, 0.3333, 0.4311], ["N", 0.0, 0.5, 0.4175], ["N", 0.1667, 0.8333, 0.4175], ["N", 0.0, 0.0, 0.4175], ["N", 0.1667, 0.3333, 0.4175], ["N", 0.3333, 0.6667, 0.4175], ["N", 0.3333, 0.1667, 0.4175], ["N", 0.5, 0.5, 0.4175], ["N", 0.6667, 0.8333, 0.4175], ["N", 0.5, 0.0, 0.4175], ["N", 0.6667, 0.3333, 0.4175], ["N", 0.8333, 0.6667, 0.4175], ["N", 0.8333, 0.1667, 0.4175], ["Ga", 0.0, 0.5, 0.3759], ["Ga", 0.1667, 0.8333, 0.3759], ["Ga", 0.0, 0.0, 0.3759], ["Ga", 0.1667, 0.3333, 0.3759], ["Ga", 0.3333, 0.6667, 0.3759], ["Ga", 0.3333, 0.1667, 0.3759], ["Ga", 0.5, 0.5, 0.3759], ["Ga", 0.6667, 0.8333, 0.3759], ["Ga", 0.5, 0.0, 0.3759], ["Ga", 0.6667, 0.3333, 0.3759], ["Ga", 0.8333, 0.6667, 0.3759], ["Ga", 0.8333, 0.1667, 0.3759], ["N", 0.1667, 0.6667, 0.3623], ["N", 0.3333, 1.0, 0.3623], ["N", 0.1667, 0.1667, 0.3623], ["N", 0.3333, 0.5, 0.3623], ["N", 0.5, 0.8333, 0.3623], ["N", 0.5, 0.3333, 0.3623], ["N", 0.6667, 0.6667, 0.3623], ["N", 0.8333, 1.0, 0.3623], ["N", 0.6667, 0.1667, 0.3623], ["N", 0.8333, 0.5, 0.3623], ["N", 0.0, 0.8333, 0.3623], ["N", 1.0, 0.3333, 0.3623], ["H", 0.3333, 1.0, 0.3406], ["H", 0.1667, 0.1667, 0.3406], ["H", 0.3333, 0.5, 0.3406], ["H", 0.5, 0.8333, 0.3406], ["H", 0.6667, 0.6667, 0.3406], ["H", 0.6667, 0.1667, 0.3406], ["H", 0.8333, 0.5, 0.3406], ["H", 0.0, 0.8333, 0.3406], ["H", 1.0, 0.3333, 0.3406], ["Ga", 0.9983, 0.4898, 0.0012], ["Ga", 0.1682, 0.8316, 0.9993], ["Ga", 0.9938, 0.99, 0.0027], ["Ga", 0.1579, 0.3257, 0.0005], ["Ga", 0.3333, 0.6541, 0.0006], ["Ga", 0.3319, 0.164, 0.0014], ["Ga", 0.4996, 0.4917, 0.9988], ["Ga", 0.6649, 0.8252, 0.0006], ["Ga", 0.4994, 0.9931, 0.9979], ["Ga", 0.6654, 0.3238, 0.0011], ["Ga", 0.8358, 0.6563, 0.9991], ["Ga", 0.8263, 0.1586, 0.9994], ["N", 0.1679, 0.6626, 0.0125], ["N", 0.3334, 0.9965, 0.0131], ["N", 0.1624, 0.1607, 0.0134], ["N", 0.3305, 0.4865, 0.0138], ["N", 0.4977, 0.826, 0.0131], ["N", 0.4992, 0.3274, 0.0141], ["N", 0.667, 0.6584, 0.0129], ["N", 0.8282, 0.9942, 0.0141], ["N", 0.6613, 0.1567, 0.014], ["N", 0.8329, 0.4923, 0.0141], ["N", 0.9995, 0.8243, 0.0139], ["N", 0.9936, 0.3228, 0.0147], ["Ga", 0.1671, 0.6666, 0.0548], ["Ga", 0.3339, 0.9994, 0.0549], ["Ga", 0.1665, 0.1665, 0.0554], ["Ga", 0.3334, 0.4981, 0.0553], ["Ga", 0.5, 0.8332, 0.0549], ["Ga", 0.5002, 0.3331, 0.0554], ["Ga", 0.6668, 0.6653, 0.0548], ["Ga", 0.8322, 0.9998, 0.0555], ["Ga", 0.666, 0.1651, 0.0552], ["Ga", 0.8333, 0.4994, 0.0554], ["Ga", 1.0, 0.8314, 0.0554], ["Ga", 0.9989, 0.3316, 0.0557], ["N", 0.0, 0.5, 0.0689], ["N", 0.1667, 0.8333, 0.0689], ["N", 0.0, 0.0, 0.0689], ["N", 0.1667, 0.3333, 0.0689], ["N", 0.3333, 0.6667, 0.0689], ["N", 0.3333, 0.1667, 0.0689], ["N", 0.5, 0.5, 0.0689], ["N", 0.6667, 0.8333, 0.0689], ["N", 0.5, 0.0, 0.0689], ["N", 0.6667, 0.3333, 0.0689], ["N", 0.8333, 0.6667, 0.0689], ["N", 0.8333, 0.1667, 0.0689], ["Ga", 0.0, 0.5, 0.1105], ["Ga", 0.1667, 0.8333, 0.1105], ["Ga", 0.0, 0.0, 0.1105], ["Ga", 0.1667, 0.3333, 0.1105], ["Ga", 0.3333, 0.6667, 0.1105], ["Ga", 0.3333, 0.1667, 0.1105], ["Ga", 0.5, 0.5, 0.1105], ["Ga", 0.6667, 0.8333, 0.1105], ["Ga", 0.5, 0.0, 0.1105], ["Ga", 0.6667, 0.3333, 0.1105], ["Ga", 0.8333, 0.6667, 0.1105], ["Ga", 0.8333, 0.1667, 0.1105], ["N", 0.1667, 0.6667, 0.1241], ["N", 0.3333, 1.0, 0.1241], ["N", 0.1667, 0.1667, 0.1241], ["N", 0.3333, 0.5, 0.1241], ["N", 0.5, 0.8333, 0.1241], ["N", 0.5, 0.3333, 0.1241], ["N", 0.6667, 0.6667, 0.1241], ["N", 0.8333, 1.0, 0.1241], ["N", 0.6667, 0.1667, 0.1241], ["N", 0.8333, 0.5, 0.1241], ["N", 0.0, 0.8333, 0.1241], ["N", 1.0, 0.3333, 0.1241], ["Ga", 0.1667, 0.6667, 0.1657], ["Ga", 0.3333, 1.0, 0.1657], ["Ga", 0.1667, 0.1667, 0.1657], ["Ga", 0.3333, 0.5, 0.1657], ["Ga", 0.5, 0.8333, 0.1657], ["Ga", 0.5, 0.3333, 0.1657], ["Ga", 0.6667, 0.6667, 0.1657], ["Ga", 0.8333, 1.0, 0.1657], ["Ga", 0.6667, 0.1667, 0.1657], ["Ga", 0.8333, 0.5, 0.1657], ["Ga", 0.0, 0.8333, 0.1657], ["Ga", 1.0, 0.3333, 0.1657], ["N", 0.0, 0.5, 0.1794], ["N", 0.1667, 0.8333, 0.1794], ["N", 0.0, 0.0, 0.1794], ["N", 0.1667, 0.3333, 0.1794], ["N", 0.3333, 0.6667, 0.1794], ["N", 0.3333, 0.1667, 0.1794], ["N", 0.5, 0.5, 0.1794], ["N", 0.6667, 0.8333, 0.1794], ["N", 0.5, 0.0, 0.1794], ["N", 0.6667, 0.3333, 0.1794], ["N", 0.8333, 0.6667, 0.1794], ["N", 0.8333, 0.1667, 0.1794], ["Ga", 0.0, 0.5, 0.221], ["Ga", 0.1667, 0.8333, 0.221], ["Ga", 0.0, 0.0, 0.221], ["Ga", 0.1667, 0.3333, 0.221], ["Ga", 0.3333, 0.6667, 0.221], ["Ga", 0.3333, 0.1667, 0.221], ["Ga", 0.5, 0.5, 0.221], ["Ga", 0.6667, 0.8333, 0.221], ["Ga", 0.5, 0.0, 0.221], ["Ga", 0.6667, 0.3333, 0.221], ["Ga", 0.8333, 0.6667, 0.221], ["Ga", 0.8333, 0.1667, 0.221], ["N", 0.1667, 0.6667, 0.2346], ["N", 0.3333, 1.0, 0.2346], ["N", 0.1667, 0.1667, 0.2346], ["N", 0.3333, 0.5, 0.2346], ["N", 0.5, 0.8333, 0.2346], ["N", 0.5, 0.3333, 0.2346], ["N", 0.6667, 0.6667, 0.2346], ["N", 0.8333, 1.0, 0.2346], ["N", 0.6667, 0.1667, 0.2346], ["N", 0.8333, 0.5, 0.2346], ["N", 0.0, 0.8333, 0.2346], ["N", 1.0, 0.3333, 0.2346], ["H", 0.3333, 1.0, 0.2563], ["H", 0.1667, 0.1667, 0.2563], ["H", 0.3333, 0.5, 0.2563], ["H", 0.5, 0.8333, 0.2563], ["H", 0.6667, 0.6667, 0.2563], ["H", 0.6667, 0.1667, 0.2563], ["H", 0.8333, 0.5, 0.2563], ["H", 0.0, 0.8333, 0.2563], ["H", 1.0, 0.3333, 0.2563], ["Ga", 0.8279, 0.9923, 0.897], ["Ga", 0.2722, 0.483, 0.9364], ["O", 0.9686, 0.4965, 0.7916], ["O", 0.6867, 0.1666, 0.6872], ["O", 0.6329, 0.6008, 0.8584], ["O", 0.8841, 0.8436, 0.6898], ["O", 0.3367, 0.5208, 0.7402], ["Y", 0.171, 0.6937, 0.6736], ["O", 0.3188, 0.1586, 0.9608], ["O", 0.4461, 0.5851, 0.682], ["Ga", 0.5111, 0.249, 0.8776], ["Y", 0.6595, 0.1836, 0.927], ["O", 0.5915, 0.7044, 0.8068], ["O", 0.6558, 0.9757, 0.9063], ["O", 0.2654, 0.0986, 0.793], ["O", 0.0449, 0.7718, 0.7583], ["N", 0.6596, 0.2131, 0.8746], ["O", 0.3675, 0.6263, 0.9631], ["N", 0.6717, 0.3461, 0.6395], ["Y", 0.2077, 0.6494, 0.8698], ["O", 0.1795, 0.3739, 0.6355], ["Ga", 0.4256, 0.3179, 0.9316], ["O", 0.0937, 0.7418, 0.8939], ["O", 0.7357, 0.4977, 0.756], ["O", 0.8243, 0.702, 0.8086], ["O", 0.1206, 0.0534, 0.8916], ["Y", 0.0913, 0.4329, 0.8178], ["O", 0.3154, 0.2578, 0.7456], ["O", 0.9411, 0.2442, 0.853], ["Y", 0.4814, 0.4797, 0.717], ["Ga", 0.6895, 0.4871, 0.9455], ["O", 0.9274, 0.0214, 0.7392], ["O", 0.0, 0.4981, 0.6373], ["O", 0.6292, 0.954, 0.7567], ["O", 0.1151, 0.9, 0.8361], ["O", 0.9741, 0.9687, 0.964], ["Ga", 0.2384, 0.0918, 0.832], ["O", 0.5973, 0.3899, 0.912], ["N", 0.4931, 0.9859, 0.9571], ["O", 0.5697, 0.9796, 0.8145], ["Y", 0.1561, 0.2615, 0.8748], ["O", 0.4989, 0.435, 0.7871], ["O", 0.4009, 0.8543, 0.6829], ["O", 0.1345, 0.8454, 0.699], ["O", 0.2412, 0.6139, 0.9165], ["Y", 0.1195, 0.1216, 0.9347], ["N", 0.8426, 0.6847, 0.6385], ["O", 0.9873, 0.5009, 0.8545], ["Ga", 0.487, 0.8457, 0.6512], ["O", 0.1318, 0.0982, 0.6891], ["O", 0.4877, 0.4802, 0.6341], ["O", 0.5351, 0.0162, 0.6334], ["Ga", 0.6769, 0.1799, 0.6494], ["O", 0.5397, 0.2008, 0.7311], ["Y", 0.0631, 0.9173, 0.6591], ["Y", 0.4712, 0.2195, 0.7737], ["O", 0.1302, 0.3187, 0.9601], ["Y", 0.098, 0.4262, 0.731], ["Ga", 0.8421, 0.5277, 0.6517], ["Ga", 0.9129, 0.0866, 0.8331], ["O", 0.2446, 0.4681, 0.8567], ["O", 0.9723, 0.0188, 0.6364], ["Ga", 0.6751, 0.6124, 0.7816], ["O", 0.7003, 0.7106, 0.7469], ["O", 0.4287, 0.7899, 0.8571], ["O", 0.8127, 0.1666, 0.9602], ["Ga", 0.736, 0.8884, 0.7392], ["Y", 0.543, 0.9961, 0.7168], ["O", 0.8466, 0.1979, 0.6358], ["Y", 0.7186, 0.36, 0.7084], ["Y", 0.4195, 0.7556, 0.8096], ["O", 0.6715, 0.8157, 0.9608], ["O", 0.6892, 0.5547, 0.6978], ["Y", 0.0333, 0.7155, 0.8037], ["O", 0.5177, 0.4684, 0.9596], ["O", 0.0309, 0.3149, 0.6889], ["Ga", 0.3227, 0.4218, 0.7719], ["Ga", 0.4858, 0.3169, 0.6502], ["O", 0.201, 0.6786, 0.8198], ["Y", 0.4436, 0.477, 0.8365], ["Ga", 0.6982, 0.0758, 0.7872], ["Ga", 0.7231, 0.7518, 0.836], ["O", 0.3345, 0.6693, 0.6361], ["N", 0.3757, 0.25, 0.8532], ["Ga", 0.8274, 0.8083, 0.9483], ["O", 0.316, 0.5188, 0.8035], ["N", 0.8472, 0.6523, 0.957], ["Ga", 0.9636, 0.3069, 0.9419], ["O", 0.6867, 0.907, 0.7019], ["O", 0.67, 0.3262, 0.9621], ["Y", 0.0578, 0.6495, 0.9348], ["O", 0.182, 0.8499, 0.9584], ["O", 0.4219, 0.1286, 0.9137], ["N", 0.8022, 0.933, 0.8559], ["O", 0.3383, 0.1616, 0.6353], ["Y", 0.888, 0.7004, 0.7209], ["O", 0.1195, 0.322, 0.7723], ["O", 0.1044, 0.1585, 0.8274], ["O", 0.9231, 0.55, 0.6875], ["Y", 0.0751, 0.1122, 0.7755], ["Ga", 0.8169, 0.3961, 0.7701], ["Y", 0.5014, 0.8114, 0.9364], ["Ga", 0.0109, 0.3431, 0.6518], ["Y", 0.3042, 0.1144, 0.7117], ["O", 0.8903, 0.3707, 0.9129], ["Ga", 0.189, 0.7991, 0.7346], ["O", 0.8494, 0.8482, 0.9105], ["O", 0.9693, 0.1668, 0.9112], ["Y", 0.6905, 0.7131, 0.6676], ["Y", 0.0004, 0.8502, 0.8762], ["Y", 0.9271, 0.0694, 0.6923], ["O", 0.1709, 0.8204, 0.6369], ["Ga", 0.8564, 0.3426, 0.8724], ["O", 0.0132, 0.477, 0.9626], ["O", 0.6284, 0.8226, 0.6363], ["N", 0.2885, 0.3469, 0.9155], ["O", 0.1722, 0.6382, 0.7204], ["Ga", 0.3461, 0.0112, 0.9458], ["O", 0.8725, 0.3509, 0.737], ["O", 0.4541, 0.3045, 0.6882], ["O", 0.3477, 0.9593, 0.7409], ["Ga", 0.351, 0.514, 0.6496], ["O", 0.8691, 0.0913, 0.7957], ["O", 0.6783, 0.232, 0.7862], ["Y", 0.6063, 0.9938, 0.8596]]}, "structure_after_r2scan": {"lattice_angstrom": [[9.567, 5.524, 0.0], [-9.567, 5.524, 0.0], [0.0, 0.0, 47.008]], "sites_fractional": [["Ga", 0.0007, 0.5033, 0.5957], ["Ga", 0.1658, 0.8325, 0.5984], ["Ga", 0.9965, 0.0051, 0.5997], ["Ga", 0.1706, 0.3366, 0.5962], ["Ga", 0.3308, 0.6673, 0.5946], ["Ga", 0.3315, 0.1641, 0.5967], ["Ga", 0.5023, 0.4991, 0.5938], ["Ga", 0.6629, 0.833, 0.5974], ["Ga", 0.5016, 0.0052, 0.5948], ["Ga", 0.6701, 0.3401, 0.5972], ["Ga", 0.8336, 0.6747, 0.5989], ["Ga", 0.8351, 0.1686, 0.5971], ["N", 0.1655, 0.6677, 0.5827], ["N", 0.3321, 0.9985, 0.583], ["N", 0.1664, 0.1689, 0.5838], ["N", 0.3347, 0.5024, 0.5823], ["N", 0.4981, 0.8352, 0.5828], ["N", 0.5006, 0.3306, 0.5824], ["N", 0.6657, 0.6699, 0.5828], ["N", 0.8295, 0.0006, 0.584], ["N", 0.6709, 0.1727, 0.5833], ["N", 0.8354, 0.5053, 0.5833], ["N", 0.0025, 0.8407, 0.5843], ["N", 0.0017, 0.3349, 0.5836], ["Ga", 0.1662, 0.6675, 0.5414], ["Ga", 0.3324, 0.9993, 0.5417], ["Ga", 0.1661, 0.1662, 0.5421], ["Ga", 0.3333, 0.5, 0.541], ["Ga", 0.5004, 0.8337, 0.5414], ["Ga", 0.5001, 0.3321, 0.5413], ["Ga", 0.6676, 0.6678, 0.5416], ["Ga", 0.8333, 0.9999, 0.5422], ["Ga", 0.6678, 0.1682, 0.5416], ["Ga", 0.8333, 0.5012, 0.5419], ["Ga", 0.0004, 0.8346, 0.5428], ["Ga", 0.0002, 0.3335, 0.5417], ["N", 0.0, 0.5, 0.528], ["N", 0.1667, 0.8333, 0.528], ["N", 0.0, 0.0, 0.528], ["N", 0.1667, 0.3333, 0.528], ["N", 0.3333, 0.6667, 0.528], ["N", 0.3333, 0.1667, 0.528], ["N", 0.5, 0.5, 0.528], ["N", 0.6667, 0.8333, 0.528], ["N", 0.5, 0.0, 0.528], ["N", 0.6667, 0.3333, 0.528], ["N", 0.8333, 0.6667, 0.528], ["N", 0.8333, 0.1667, 0.528], ["Ga", 0.0, 0.5, 0.4864], ["Ga", 0.1667, 0.8333, 0.4864], ["Ga", 0.0, 0.0, 0.4864], ["Ga", 0.1667, 0.3333, 0.4864], ["Ga", 0.3333, 0.6667, 0.4864], ["Ga", 0.3333, 0.1667, 0.4864], ["Ga", 0.5, 0.5, 0.4864], ["Ga", 0.6667, 0.8333, 0.4864], ["Ga", 0.5, 0.0, 0.4864], ["Ga", 0.6667, 0.3333, 0.4864], ["Ga", 0.8333, 0.6667, 0.4864], ["Ga", 0.8333, 0.1667, 0.4864], ["N", 0.1667, 0.6667, 0.4727], ["N", 0.3333, 1.0, 0.4727], ["N", 0.1667, 0.1667, 0.4727], ["N", 0.3333, 0.5, 0.4727], ["N", 0.5, 0.8333, 0.4727], ["N", 0.5, 0.3333, 0.4727], ["N", 0.6667, 0.6667, 0.4727], ["N", 0.8333, 1.0, 0.4727], ["N", 0.6667, 0.1667, 0.4727], ["N", 0.8333, 0.5, 0.4727], ["N", 0.0, 0.8333, 0.4727], ["N", 1.0, 0.3333, 0.4727], ["Ga", 0.1667, 0.6667, 0.4311], ["Ga", 0.3333, 1.0, 0.4311], ["Ga", 0.1667, 0.1667, 0.4311], ["Ga", 0.3333, 0.5, 0.4311], ["Ga", 0.5, 0.8333, 0.4311], ["Ga", 0.5, 0.3333, 0.4311], ["Ga", 0.6667, 0.6667, 0.4311], ["Ga", 0.8333, 1.0, 0.4311], ["Ga", 0.6667, 0.1667, 0.4311], ["Ga", 0.8333, 0.5, 0.4311], ["Ga", 0.0, 0.8333, 0.4311], ["Ga", 1.0, 0.3333, 0.4311], ["N", 0.0, 0.5, 0.4175], ["N", 0.1667, 0.8333, 0.4175], ["N", 0.0, 0.0, 0.4175], ["N", 0.1667, 0.3333, 0.4175], ["N", 0.3333, 0.6667, 0.4175], ["N", 0.3333, 0.1667, 0.4175], ["N", 0.5, 0.5, 0.4175], ["N", 0.6667, 0.8333, 0.4175], ["N", 0.5, 0.0, 0.4175], ["N", 0.6667, 0.3333, 0.4175], ["N", 0.8333, 0.6667, 0.4175], ["N", 0.8333, 0.1667, 0.4175], ["Ga", 0.0, 0.5, 0.3759], ["Ga", 0.1667, 0.8333, 0.3759], ["Ga", 0.0, 0.0, 0.3759], ["Ga", 0.1667, 0.3333, 0.3759], ["Ga", 0.3333, 0.6667, 0.3759], ["Ga", 0.3333, 0.1667, 0.3759], ["Ga", 0.5, 0.5, 0.3759], ["Ga", 0.6667, 0.8333, 0.3759], ["Ga", 0.5, 0.0, 0.3759], ["Ga", 0.6667, 0.3333, 0.3759], ["Ga", 0.8333, 0.6667, 0.3759], ["Ga", 0.8333, 0.1667, 0.3759], ["N", 0.1667, 0.6667, 0.3623], ["N", 0.3333, 1.0, 0.3623], ["N", 0.1667, 0.1667, 0.3623], ["N", 0.3333, 0.5, 0.3623], ["N", 0.5, 0.8333, 0.3623], ["N", 0.5, 0.3333, 0.3623], ["N", 0.6667, 0.6667, 0.3623], ["N", 0.8333, 1.0, 0.3623], ["N", 0.6667, 0.1667, 0.3623], ["N", 0.8333, 0.5, 0.3623], ["N", 0.0, 0.8333, 0.3623], ["N", 1.0, 0.3333, 0.3623], ["H", 0.3333, 1.0, 0.3406], ["H", 0.1667, 0.1667, 0.3406], ["H", 0.3333, 0.5, 0.3406], ["H", 0.5, 0.8333, 0.3406], ["H", 0.6667, 0.6667, 0.3406], ["H", 0.6667, 0.1667, 0.3406], ["H", 0.8333, 0.5, 0.3406], ["H", 0.0, 0.8333, 0.3406], ["H", 1.0, 0.3333, 0.3406], ["Ga", 0.0019, 0.4971, 0.0016], ["Ga", 0.1707, 0.8367, 0.9991], ["Ga", 0.9971, 0.9967, 0.0027], ["Ga", 0.1606, 0.332, 0.0007], ["Ga", 0.3364, 0.6608, 0.0006], ["Ga", 0.3325, 0.1688, 0.0015], ["Ga", 0.5009, 0.4964, 0.999], ["Ga", 0.6665, 0.8303, 0.9998], ["Ga", 0.501, 0.9988, 0.9977], ["Ga", 0.6676, 0.3303, 0.0008], ["Ga", 0.8382, 0.6635, 0.9988], ["Ga", 0.8294, 0.1653, 0.9993], ["N", 0.1714, 0.6689, 0.013], ["N", 0.3353, 0.0017, 0.0132], ["N", 0.1644, 0.1667, 0.0138], ["N", 0.3327, 0.4923, 0.0139], ["N", 0.5009, 0.8323, 0.0131], ["N", 0.5009, 0.3317, 0.0141], ["N", 0.6687, 0.6638, 0.0128], ["N", 0.8299, 0.9992, 0.0139], ["N", 0.6639, 0.1629, 0.0137], ["N", 0.835, 0.4985, 0.0139], ["N", 0.0019, 0.8301, 0.0138], ["N", 0.996, 0.3287, 0.0148], ["Ga", 0.1677, 0.6677, 0.0549], ["Ga", 0.3341, 0.0, 0.0548], ["Ga", 0.1667, 0.1673, 0.0555], ["Ga", 0.3336, 0.4987, 0.0553], ["Ga", 0.5005, 0.834, 0.0547], ["Ga", 0.5004, 0.3335, 0.0553], ["Ga", 0.6671, 0.6662, 0.0546], ["Ga", 0.8321, 0.0003, 0.0552], ["Ga", 0.666, 0.1658, 0.0549], ["Ga", 0.8334, 0.5002, 0.0552], ["Ga", 0.0002, 0.8319, 0.0552], ["Ga", 0.9991, 0.3322, 0.0557], ["N", 0.0, 0.5, 0.0689], ["N", 0.1667, 0.8333, 0.0689], ["N", 0.0, 0.0, 0.0689], ["N", 0.1667, 0.3333, 0.0689], ["N", 0.3333, 0.6667, 0.0689], ["N", 0.3333, 0.1667, 0.0689], ["N", 0.5, 0.5, 0.0689], ["N", 0.6667, 0.8333, 0.0689], ["N", 0.5, 0.0, 0.0689], ["N", 0.6667, 0.3333, 0.0689], ["N", 0.8333, 0.6667, 0.0689], ["N", 0.8333, 0.1667, 0.0689], ["Ga", 0.0, 0.5, 0.1105], ["Ga", 0.1667, 0.8333, 0.1105], ["Ga", 0.0, 0.0, 0.1105], ["Ga", 0.1667, 0.3333, 0.1105], ["Ga", 0.3333, 0.6667, 0.1105], ["Ga", 0.3333, 0.1667, 0.1105], ["Ga", 0.5, 0.5, 0.1105], ["Ga", 0.6667, 0.8333, 0.1105], ["Ga", 0.5, 0.0, 0.1105], ["Ga", 0.6667, 0.3333, 0.1105], ["Ga", 0.8333, 0.6667, 0.1105], ["Ga", 0.8333, 0.1667, 0.1105], ["N", 0.1667, 0.6667, 0.1241], ["N", 0.3333, 1.0, 0.1241], ["N", 0.1667, 0.1667, 0.1241], ["N", 0.3333, 0.5, 0.1241], ["N", 0.5, 0.8333, 0.1241], ["N", 0.5, 0.3333, 0.1241], ["N", 0.6667, 0.6667, 0.1241], ["N", 0.8333, 1.0, 0.1241], ["N", 0.6667, 0.1667, 0.1241], ["N", 0.8333, 0.5, 0.1241], ["N", 0.0, 0.8333, 0.1241], ["N", 1.0, 0.3333, 0.1241], ["Ga", 0.1667, 0.6667, 0.1657], ["Ga", 0.3333, 1.0, 0.1657], ["Ga", 0.1667, 0.1667, 0.1657], ["Ga", 0.3333, 0.5, 0.1657], ["Ga", 0.5, 0.8333, 0.1657], ["Ga", 0.5, 0.3333, 0.1657], ["Ga", 0.6667, 0.6667, 0.1657], ["Ga", 0.8333, 1.0, 0.1657], ["Ga", 0.6667, 0.1667, 0.1657], ["Ga", 0.8333, 0.5, 0.1657], ["Ga", 0.0, 0.8333, 0.1657], ["Ga", 1.0, 0.3333, 0.1657], ["N", 0.0, 0.5, 0.1794], ["N", 0.1667, 0.8333, 0.1794], ["N", 0.0, 0.0, 0.1794], ["N", 0.1667, 0.3333, 0.1794], ["N", 0.3333, 0.6667, 0.1794], ["N", 0.3333, 0.1667, 0.1794], ["N", 0.5, 0.5, 0.1794], ["N", 0.6667, 0.8333, 0.1794], ["N", 0.5, 0.0, 0.1794], ["N", 0.6667, 0.3333, 0.1794], ["N", 0.8333, 0.6667, 0.1794], ["N", 0.8333, 0.1667, 0.1794], ["Ga", 0.0, 0.5, 0.221], ["Ga", 0.1667, 0.8333, 0.221], ["Ga", 0.0, 0.0, 0.221], ["Ga", 0.1667, 0.3333, 0.221], ["Ga", 0.3333, 0.6667, 0.221], ["Ga", 0.3333, 0.1667, 0.221], ["Ga", 0.5, 0.5, 0.221], ["Ga", 0.6667, 0.8333, 0.221], ["Ga", 0.5, 0.0, 0.221], ["Ga", 0.6667, 0.3333, 0.221], ["Ga", 0.8333, 0.6667, 0.221], ["Ga", 0.8333, 0.1667, 0.221], ["N", 0.1667, 0.6667, 0.2346], ["N", 0.3333, 1.0, 0.2346], ["N", 0.1667, 0.1667, 0.2346], ["N", 0.3333, 0.5, 0.2346], ["N", 0.5, 0.8333, 0.2346], ["N", 0.5, 0.3333, 0.2346], ["N", 0.6667, 0.6667, 0.2346], ["N", 0.8333, 1.0, 0.2346], ["N", 0.6667, 0.1667, 0.2346], ["N", 0.8333, 0.5, 0.2346], ["N", 0.0, 0.8333, 0.2346], ["N", 1.0, 0.3333, 0.2346], ["H", 0.3333, 1.0, 0.2563], ["H", 0.1667, 0.1667, 0.2563], ["H", 0.3333, 0.5, 0.2563], ["H", 0.5, 0.8333, 0.2563], ["H", 0.6667, 0.6667, 0.2563], ["H", 0.6667, 0.1667, 0.2563], ["H", 0.8333, 0.5, 0.2563], ["H", 0.0, 0.8333, 0.2563], ["H", 1.0, 0.3333, 0.2563], ["Ga", 0.8393, 0.0193, 0.8978], ["Ga", 0.2824, 0.4997, 0.937], ["O", 0.0043, 0.5398, 0.79], ["O", 0.6583, 0.1708, 0.6893], ["O", 0.6391, 0.6457, 0.8631], ["O", 0.9215, 0.8727, 0.6904], ["O", 0.3575, 0.5603, 0.7397], ["Y", 0.1651, 0.6954, 0.6746], ["O", 0.3151, 0.164, 0.9613], ["O", 0.4612, 0.5904, 0.6805], ["Ga", 0.5362, 0.2903, 0.8776], ["Y", 0.6664, 0.1974, 0.9278], ["O", 0.6169, 0.7517, 0.8095], ["O", 0.6653, 0.9985, 0.9071], ["O", 0.2909, 0.1367, 0.794], ["O", 0.0869, 0.8278, 0.7591], ["N", 0.6788, 0.2461, 0.8757], ["O", 0.3794, 0.6409, 0.9636], ["N", 0.6691, 0.342, 0.6391], ["Y", 0.2252, 0.6861, 0.8706], ["O", 0.177, 0.3749, 0.636], ["Ga", 0.4293, 0.3261, 0.9312], ["O", 0.1143, 0.7776, 0.8954], ["O", 0.791, 0.5762, 0.7657], ["O", 0.8537, 0.7514, 0.8163], ["O", 0.137, 0.0856, 0.8904], ["Y", 0.1118, 0.4731, 0.8187], ["O", 0.3075, 0.2934, 0.7495], ["O", 0.9628, 0.2834, 0.853], ["Y", 0.4839, 0.488, 0.7178], ["Ga", 0.692, 0.5021, 0.9454], ["O", 0.9679, 0.0917, 0.7386], ["O", 0.9985, 0.502, 0.6365], ["O", 0.6595, 0.0033, 0.7562], ["O", 0.1471, 0.9359, 0.8372], ["O", 0.9817, 0.9834, 0.9641], ["Ga", 0.2609, 0.1268, 0.833], ["O", 0.6039, 0.4168, 0.9112], ["N", 0.4967, 0.997, 0.9569], ["O", 0.5866, 0.0211, 0.8147], ["Y", 0.1687, 0.2935, 0.8753], ["O", 0.524, 0.4918, 0.7887], ["O", 0.4043, 0.8345, 0.6829], ["O", 0.1581, 0.8643, 0.6985], ["O", 0.2556, 0.636, 0.9169], ["Y", 0.1229, 0.1382, 0.9342], ["N", 0.8226, 0.6736, 0.6379], ["O", 0.003, 0.5382, 0.8556], ["Ga", 0.485, 0.8358, 0.6498], ["O", 0.1734, 0.1358, 0.6914], ["O", 0.4695, 0.4599, 0.6324], ["O", 0.534, 0.0116, 0.6341], ["Ga", 0.6713, 0.1776, 0.6507], ["O", 0.5503, 0.306, 0.7388], ["Y", 0.125, 0.9701, 0.6604], ["Y", 0.5039, 0.2855, 0.7826], ["O", 0.137, 0.3317, 0.9605], ["Y", 0.0974, 0.4427, 0.7332], ["Ga", 0.8421, 0.529, 0.6506], ["Ga", 0.9315, 0.1239, 0.8334], ["O", 0.2613, 0.5034, 0.8578], ["O", 0.9914, 0.0287, 0.6379], ["Ga", 0.7116, 0.6729, 0.7859], ["O", 0.7732, 0.7911, 0.7537], ["O", 0.4468, 0.828, 0.8579], ["O", 0.8206, 0.1847, 0.9603], ["Ga", 0.7829, 0.9509, 0.742], ["Y", 0.5525, 0.9791, 0.7138], ["O", 0.8446, 0.1984, 0.6378], ["Y", 0.7186, 0.3804, 0.7082], ["Y", 0.4366, 0.7968, 0.811], ["O", 0.6761, 0.8268, 0.9599], ["O", 0.7026, 0.5885, 0.7051], ["Y", 0.0529, 0.7535, 0.8038], ["O", 0.5188, 0.4734, 0.9601], ["O", 0.0383, 0.337, 0.6894], ["Ga", 0.3421, 0.4713, 0.7729], ["Ga", 0.4846, 0.3134, 0.65], ["O", 0.2188, 0.7176, 0.8215], ["Y", 0.4602, 0.5205, 0.8388], ["Ga", 0.7178, 0.1186, 0.7877], ["Ga", 0.7391, 0.7937, 0.8403], ["O", 0.335, 0.665, 0.635], ["N", 0.4041, 0.2902, 0.8521], ["Ga", 0.8361, 0.8246, 0.9477], ["O", 0.3388, 0.5659, 0.8049], ["N", 0.8512, 0.6657, 0.9568], ["Ga", 0.9729, 0.3261, 0.9422], ["O", 0.7232, 0.9345, 0.7032], ["O", 0.6753, 0.3406, 0.9617], ["Y", 0.0576, 0.6575, 0.9337], ["O", 0.1859, 0.8554, 0.9588], ["O", 0.4328, 0.1525, 0.9153], ["N", 0.8189, 0.9756, 0.8574], ["O", 0.3344, 0.153, 0.6358], ["Y", 0.9102, 0.7338, 0.7251], ["O", 0.1365, 0.369, 0.7758], ["O", 0.1226, 0.1886, 0.8285], ["O", 0.9201, 0.5547, 0.6866], ["Y", 0.1058, 0.1615, 0.7767], ["Ga", 0.8401, 0.4421, 0.772], ["Y", 0.5048, 0.8231, 0.935], ["Ga", 0.0112, 0.3518, 0.652], ["Y", 0.3331, 0.1516, 0.7193], ["O", 0.9094, 0.4047, 0.9138], ["Ga", 0.2156, 0.8295, 0.734], ["O", 0.8737, 0.8822, 0.9108], ["O", 0.9792, 0.195, 0.9116], ["Y", 0.7184, 0.7394, 0.6705], ["Y", 0.0216, 0.8811, 0.8752], ["Y", 0.9624, 0.0943, 0.6913], ["O", 0.1733, 0.8227, 0.6372], ["Ga", 0.8754, 0.3766, 0.8732], ["O", 0.0258, 0.4945, 0.9634], ["O", 0.6338, 0.8212, 0.6367], ["N", 0.2972, 0.3649, 0.9158], ["O", 0.1686, 0.6535, 0.7224], ["Ga", 0.348, 0.0215, 0.9459], ["O", 0.8748, 0.3847, 0.7379], ["O", 0.4757, 0.3158, 0.6883], ["O", 0.3838, 0.9891, 0.7373], ["Ga", 0.3538, 0.5135, 0.6499], ["O", 0.8864, 0.127, 0.7961], ["O", 0.7044, 0.2793, 0.7891], ["Y", 0.6267, 0.0303, 0.8599]]}, "definitions": "The barrier for holes is the channel's valence edge less the insulator's, and that for electrons is the insulator's conduction edge less the channel's. By our own rule, the glass's valence edge passes over one filled level for every 20 anions, which in oxides usually puts it 0.2 to 0.7 eV under the highest, and with nitrogen can put it further. Its conduction edge passes over up to as many empty levels that are spread over fewer than ten atoms.", "run_times": ["r²SCAN and HSE06 on the channel's crystal (4 atoms): 11 s on 16 vCPUs (Intel Xeon).", "melt, quench and vibrations of the glass with PET-MAD, 6 runs (112 atoms): 2,056 to 2,208 s each on 4 vCPUs (AMD EPYC).", "r²SCAN relaxation of the glass in the DFT code, 6 runs (112 atoms): 217 to 766 s each on 16 vCPUs (Intel Xeon).", "levels of the glass in the DFT code, once with HSE06 and twice with dielectric-dependent PBE0, 6 runs (112 atoms): 439 to 732 s each on 16 vCPUs (Intel Xeon).", "melt and quench of the insulator on the channel with PET-MAD, 10 runs (293 atoms): 1,426 to 2,333 s each on 16 vCPUs (AMD EPYC).", "r²SCAN relaxation of the stack in the DFT code, 10 runs (383 atoms): 389 to 829 s each on 16 vCPUs (Intel Xeon)."]}